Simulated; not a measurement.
{"formula": "Ca2MnNpO6", "space_group": "R-3", "property": "Bader charges", "method": {"name": "r²SCAN+U (U = 1.7 eV on Mn and 1 eV on Np), with Bader's analysis of the density", "program": "our DFT code", "known_error": "In our tests on over 100 crystals, our DFT code's and VASP's mean charges of an element differed by 0.01 e in the median, and by about 0.3 e at most, in perchlorates, where our DFT code's match a calculation with all the electrons."}, "notes": ["A Bader charge is not an oxidation state: in a salt it's usually smaller, and in an alloy it also counts how the atoms share the space.", "Our own script averages the atoms' charges, and gives any maximum of the density on a bond between two like atoms of a non-metal or metalloid to those atoms.", "The values leave out spin–orbit coupling.", "The remaining notes are on the crystal's structure and ground state.", "The ground state's moments on neptunium are the spins alone, without the orbital moments that spin–orbit coupling brings. The real moments on neptunium, and their order, may be quite different, or they may vanish.", "In our tests on oxides, the gap in r²SCAN with a U missed measured ones by 0.5 eV on average, and was about as often too wide as too narrow.", "r²SCAN+U can choose the wrong magnetic order, or give one to a crystal that really has none."], "structure": {"cell": {"a": 5.735, "c": 13.953}, "sites": [["Ca", "6c", 0, 0, 0.2293], ["Mn", "3a", 0, 0, 0], ["Np", "3b", 0, 0, 0.5], ["O", "18f", 0.0039, 0.4045, 0.7546]], "relaxed_in": "r²SCAN+U (U = 1.7 eV on Mn and 1 eV on Np)", "starting_structure": "a calculated one from the Alexandria database"}, "values": {"mean_charges_e": {"Ca": 1.61, "Mn": 1.63, "Np": 2.71, "O": -1.26}, "mean_basin_volumes_Å3": {"Ca": 12.4, "Mn": 9.0, "Np": 14.1, "O": 14.1}}, "ground_state": {"method": "r²SCAN+U", "program": "our DFT code", "energy_above_hull_meV_per_atom": 82, "magnetic_order": "ferromagnetic"}, "run_times": {"this_property": ["Our DFT code, r²SCAN+U single point with Bader charges (10 atoms, 7×7×7 k-mesh, spin-polarised): 33 s on 16 vCPUs (Intel Xeon)."]}}